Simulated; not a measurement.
{"formula": "MgMoO4", "space_group": "C2/m", "property": "point defect", "of": {"defect": "interstitial H"}, "method": {"name": "DD-RSH-CAM supercell at one k-point, with the atoms held where r²SCAN left them after a search in PBEsol, and corrected for its size", "program": "VASP 6.6.1, with our DFT code for the band gap and the permittivities, and pydefect 0.10.1 for the correction", "known_error": "This sort of defect wasn't checked systematically, but donors' levels deeper than 0.1 eV were 0.4 eV from measured ones on average, and anion vacancies' 0.2 eV."}, "notes": ["Charges from +1 to −1 were calculated, in a supercell of 96 atoms whose images lie 10.6 Å apart. There, at one mean-value k-point, away from Γ, VASP relaxed eleven defect structures with PBEsol, and then, with r²SCAN, the best at each charge that the defect held. A relaxation stops, often at its first step in the second functional, once it is predicted to gain under 4 meV more in the first or 8 meV in the second, and that gain is counted. One that runs out of steps may have up to 50 meV left. The size correction (after Kumagai and Oba) uses a static permittivity of 6.8 to 7.3 by axis.", "VASP then ran DD-RSH-CAM on three of the defect's structures and on the perfect cell, with the atoms held. Those are the states that were stable in r²SCAN or might become so, and the hybrid hasn't tested any other charge. The valence-band top is the perfect cell's highest level, moved by r²SCAN's step from its k-point to the true top, and the gap of 7.2 eV is DD-RSH-CAM's by our DFT code. DD-RSH-CAM's share of exact exchange falls from 100% at short range to 32% at long range, which is the inverse of the crystal's electronic permittivity, and is half way between at 0.3 Å. Where a band edge is made of d levels whose shell isn't full, DD-RSH-CAM's gap can be far too wide: by 1 to 3 eV in the monoxides from MnO to NiO (Liu et al., 2020, J. Phys.: Condens. Matter 32, 015502). In our tests it is 0.7 eV too wide in TiO₂, whose shell is empty, and in LiCoO₂, whose cobalt has no moment, it is 6.5 eV where HSE06 gives 4.2.", "Only its likeliest places were calculated, so a lower one may have been missed. Only the nearest neighbours are listed, so longer bonds may be left out.", "The remaining notes are on the crystal's structure and ground state.", "In a wide-gap oxide of Ti, V, Nb, Ta, Mo or W, the gap in r²SCAN is typically 0 to 15% below the measured edge of absorption, by our tests."], "caution": "Some of these results are doubtful; see the notes after them.", "values": {"host_band_gap_eV": 7.19, "stable_charges": [1, 0, -1], "transition_levels": [{"charges": "+1/0", "above_valence_band_eV": 4.41, "below_conduction_band_eV": 2.78}, {"charges": "0/-1", "above_valence_band_eV": 7.01, "below_conduction_band_eV": 0.18}]}, "structure": {"cell": {"a": 10.289, "b": 9.276, "c": 7.042, "beta": 107.12}, "sites": [["Mg", "4g", 0, 0.1793, 0], ["Mg", "4i", 0.201, 0, 0.3579], ["Mo", "4h", 0, 0.2496, 0.5], ["Mo", "4i", 0.2697, 0, 0.905], ["O", "4i", 0.1407, 0, 0.0392], ["O", "4i", 0.1995, 0, 0.6453], ["O", "8j", 0.0417, 0.1527, 0.3037], ["O", "8j", 0.1343, 0.3441, 0.0282], ["O", "8j", 0.1419, 0.3555, 0.6084]], "relaxed_in": "r²SCAN", "starting_structure": "a measured one from the Crystallography Open Database"}, "ground_state": {"method": "r²SCAN", "program": "our DFT code", "energy_above_hull_meV_per_atom": 0, "magnetic_order": "none"}, "notes_on_the_results": {"notes": ["As the Fermi level rises through the gap, the defect's charge goes from +1 to 0, then −1. (+1/0) lies 4.41 eV above the valence-band top and 2.78 eV below the conduction-band bottom. (0/−1) lies 7.01 eV above the valence-band top and 0.18 eV below the conduction-band bottom.", "Counting from the valence-band top, the study from r²SCAN's energies, in HSE06's gap of 5.2 eV, has (+1/0) at 3.62 eV; (0/−1) at 4.74 eV. That puts (+1/0) 1.57 eV and (0/−1) 0.46 eV below HSE06's conduction-band bottom.", "At a charge of +1, it has 1 O at 1.04 Å. At a charge of 0, with one unpaired electron and 83% of the atoms' spin on one Mo, it has 1 O at 0.99 Å. At a charge of −1, it has 1 Mo at 1.77 Å.", "At a charge of 0, DD-RSH-CAM leaves a force of 1.5 eV/Å, net of any in the perfect cell, on an atom, so that state might gain up to some tenths of an eV by relaxing.", "In the study in r²SCAN, the last electron at a charge of −1 is bound hardly more deeply, if at all, than one that traps itself in the perfect crystal, which gains 0.89 eV with its self-interaction avoided. So it may belong or pass to the host, and that charge may not be stable."]}, "run_times": {"this_property": ["Our DFT code, r²SCAN DFPT permittivity and Born charges with their ground state (24 atoms, 36 k-points, further k-points of its own for the field's response): 14 s on 16 vCPUs (AMD EPYC).", "Our DFT code, RPA@r²SCAN dielectric matrix at one q-point with its ground state (24 atoms, 2 k-points, 1,340 empty bands, 150 eV screening cutoff): 32 s on 16 vCPUs (AMD EPYC).", "Our DFT code, DD-RSH-CAM single point (24 atoms, 18 k-points): 49 s on 16 vCPUs (AMD EPYC).", "Our DFT code, DD-RSH-CAM's screened stand-in single point with band energies (24 atoms, 18 k-points, bands at 5 k-points): 88 s on 16 vCPUs (AMD EPYC).", "Our DFT code, r²SCAN single point (24 atoms, 36 k-points): 21 s on 4 vCPUs (Intel Xeon Platinum 8259CL).", "Our DFT code, HSE06 single point with band energies (24 atoms, 18 k-points, bands at 5 k-points): 87 s on 16 vCPUs (AMD EPYC).", "Our DFT code, r²SCAN single point with band energies (24 atoms, 75 k-points, bands at 4 k-points): 7 s on 16 vCPUs (AMD EPYC).", "Our DFT code, r²SCAN DFPT Γ-point phonons, permittivity and Born charges with their ground state (24 atoms, 36 k-points, further k-points of its own for the field's response): 3.5 min on 4 vCPUs (Intel Xeon Platinum 8375C).", "pydefect, finite-size charge corrections, 13 runs: 2 to 4 s each on 4 vCPUs, summing to 33 s.", "Its runs, timed or not, include those on the perfect crystal, and the semilocal search for the defect's structures."]}}